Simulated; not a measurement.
{"material": "Al0.67Sc0.33N with Zn on 18.8% of the cation sites and compensating vacancies on 6.25% of the N sites, stress-free", "wanted": "its permittivity, stiffness and piezoelectric constants", "series": ["Wurtzites with 9 Zn on cation sites and 3 anion vacancies, in a cell of 48 formula units, stress-free: the host changes", "Al0.67Sc0.33N with 9 X on cation sites and 3 anion vacancies, in a cell of 48 formula units, stress-free: the element X changes", "Al0.67Sc0.33N with 3n Zn on cation sites and n anion vacancies, in a cell of 48 formula units, stress-free: the number n changes"], "method": "Plane-wave PAW DFT in our DFT code, at 0 K, in a neutral periodic cell of 48 formula units, Al23Sc16Zn9N45, with a smooth cutoff centred at 570 eV (510 in HSE06). Structures were searched with the learned potential PET-MAD, and relaxed on the forces of r²SCAN+rVV10. The cations are in one fixed quasi-random arrangement. Vacancies and guest anions are on the lowest sites that a search of the stress-free phase found. The cell's a and c are relaxed, and it keeps its hexagonal shape. Values in r²SCAN, PBEsol, LDA and HSE06 are each relaxed again in that functional, on its own lattice. Gaps are between the last filled and the first empty level on four k-points that include Γ, after a search for lower electronic states. Optical permittivities and Born charges are by perturbation theory, on k-points that our DFT code refines. The ions' harmonic response, the stiffness and the Berry phases are by finite differences on the k-point (¼, ¼, ¼), and in HSE06 on those four points.", "definitions": "Permittivities are relative and at fixed strain, stiffnesses are at fixed field, and piezoelectric constants are the proper ones. All are those of one domain, with no part from moving walls, hopping defects or a change of phase. Axis 3 is c, from a cation to the anion that it bonds along c, and the tensors are averaged about it. d33f = e33/C33 and e31f = e31 − e33·C13/C33 are a clamped film's, kt² = e33²/(e33² + ε₀·ε33·C33), and the sound speed is the longitudinal one at open circuit. The effective polar frequency is that at which one vibration with all the Born charges' strength would give the ions' part of the permittivity. The shifts are means along axis 3, for a field or a strain along it, and linearity is tested only there. Coordinations are Hoppe's effective ones.", "known_errors": ["Mean errors of r²SCAN+rVV10 against measurements at room temperature, with marks that were set beforehand: undoped wurtzites' stiffness, 5% on 15 values (mark 10%); undoped wurtzites' piezoelectric constants, 17% on 6 values (mark 20%); undoped wurtzites' static permittivity, 8% on 5 values (mark 15%); AlScN's stiffness, 5% on 14 values (mark 10%) and 8% on 6 changes with doping (mark 50%); AlScN's piezoelectric constants e, 10% on 11 values (mark 20%) and 22% on 2 changes with doping (mark 50%); AlScN's piezoelectric constants d, 13% on 7 values (mark 30%); d33 in wurtzite alloys other than AlScN, 57% on 4 values (mark 30%), which misses; their gain in d33, 37% on 6 changes with doping (mark 50%); AlN alloys' coupling, 36% on 7 values (mark 30%) and 65% on 2 changes with doping (mark 50%), which misses; AlN alloys' sound speed, 6% on 5 values (mark 7%) and 20% on 3 changes with doping (mark 50%); AlN alloys' static permittivity, 19% on 8 values (mark 20%); wurtzites' optical permittivity, 12% on 11 values (mark 10%) and 37% on 5 changes with doping (mark 50%), which misses.", "For AlN and its alloys alone, the sizes were off by these amounts: static permittivity −35 to +15% (9 values); constants e −13 to +24% (14 values); constants d −22 to +28% (9 values); coupling −4 to +94% (7 values); stiffness −16 to +14% (19 values); optical permittivity −6 to −3% (3 values).", "Most alloys' measured values are films' or resonators', and laboratories differ by up to about half, so that error may not all be the method's. Strained films, GaN's piezoelectric constants and hosts other than AlN, GaN and ZnO weren't checked against measurements.", "Against denser k-meshes, in three alloys, the semilocal permittivities, stiffnesses and e33 moved by 0.2% at most, and the shears' e by under 2%.", "In 8 polar cells VASP, along our DFT code's patterns of shifts, differed on average by 12.6% in the ions' part of ε33, 1.2% in e33 and 0.3% in C33.", "In 12 nitride alloys, the standard deviation between two or three quasi-random arrangements was 0 to 8% in e33, 1 to 12% in d33f and 0 to 5% in ε33."], "phases": {"wurtzite": {"static_permittivity_33": {"r²SCAN+rVV10": 14.7, "r²SCAN": 14.65, "PBEsol": 15.73, "LDA": 15.51, "HSE06": 14.08}, "static_permittivity_11": {"r²SCAN+rVV10": 9.65, "r²SCAN": 9.67, "PBEsol": 10.24, "LDA": 10.06, "HSE06": 9.32}, "optical_permittivity_33": {"r²SCAN+rVV10": 5.66, "r²SCAN": 5.59, "PBEsol": 6.24, "LDA": 6.2, "HSE06": 5.18}, "optical_permittivity_11": {"r²SCAN+rVV10": 5.27, "r²SCAN": 5.22, "PBEsol": 5.73, "LDA": 5.7, "HSE06": 4.88}, "e33_C_per_m2": {"r²SCAN+rVV10": 2.39, "r²SCAN": 2.33, "PBEsol": 2.47, "LDA": 2.58, "HSE06": 2.33}, "e31_C_per_m2": {"r²SCAN+rVV10": -0.53, "r²SCAN": -0.5, "PBEsol": -0.54, "LDA": -0.58, "HSE06": -0.5}, "e15_C_per_m2": {"r²SCAN+rVV10": -0.16, "r²SCAN": -0.16, "PBEsol": -0.16, "LDA": -0.17, "HSE06": -0.16}, "d33_pm_per_V": {"r²SCAN+rVV10": 29.2, "r²SCAN": 27.3, "PBEsol": 36.0, "LDA": 38.1, "HSE06": 27.8}, "d31_pm_per_V": {"r²SCAN+rVV10": -10.0, "r²SCAN": -9.3, "PBEsol": -12.3, "LDA": -13.0, "HSE06": -9.5}, "d15_pm_per_V": {"r²SCAN+rVV10": -2.0, "r²SCAN": -1.9, "PBEsol": -2.1, "LDA": -2.0, "HSE06": -1.8}, "d33f_pm_per_V": {"r²SCAN+rVV10": 14.98, "r²SCAN": 14.48, "PBEsol": 17.15, "LDA": 17.38, "HSE06": 14.6}, "e31f_C_per_m2": {"r²SCAN+rVV10": -2.23, "r²SCAN": -2.11, "PBEsol": -2.44, "LDA": -2.64, "HSE06": -2.14}, "thickness_coupling_kt2_percent": {"r²SCAN+rVV10": 21.6, "r²SCAN": 20.6, "PBEsol": 23.3, "LDA": 24.6, "HSE06": 21.4}, "C33_GPa": {"r²SCAN+rVV10": 159, "r²SCAN": 161, "PBEsol": 144, "LDA": 148, "HSE06": 160}, "C11_GPa": {"r²SCAN+rVV10": 248, "r²SCAN": 247, "PBEsol": 236, "LDA": 249, "HSE06": 250}, "C12_GPa": {"r²SCAN+rVV10": 136, "r²SCAN": 132, "PBEsol": 133, "LDA": 143, "HSE06": 132}, "C13_GPa": {"r²SCAN+rVV10": 113, "r²SCAN": 111, "PBEsol": 111, "LDA": 119, "HSE06": 112}, "C44_GPa": {"r²SCAN+rVV10": 83, "r²SCAN": 82, "PBEsol": 78, "LDA": 82, "HSE06": 85}, "sound_speed_along_c_km_per_s": {"r²SCAN+rVV10": 7.4, "r²SCAN": 7.42, "PBEsol": 7.11, "LDA": 7.19, "HSE06": 7.43}, "gap_eV": {"r²SCAN+rVV10": 1.39, "r²SCAN": 1.5, "PBEsol": 1.23, "LDA": 1.2, "HSE06": 2.28}, "lattice_constants_A": {"r²SCAN+rVV10": [3.335, 4.963], "r²SCAN": [3.338, 4.988], "PBEsol": [3.34, 4.942], "LDA": [3.316, 4.879], "HSE06": [3.34, 4.977]}, "what_explains_them_in_r²SCAN+rVV10": {"c_over_a": 1.488, "mean_u": 0.4171, "least_and_most_buckling_of_a_column_A": [-0.09, 0.63], "volume_per_cation_site_A3": 23.91, "density_g_per_cm3": 3.702, "by_element": {"Al": {"coordination": 3.9, "bond_A": 1.897, "bader_charge_e": 2.49, "born_charge_11_33_e": [2.61, 2.65], "shift_against_N_pm_per_MV_per_cm": 0.32, "shift_against_N_pm_per_percent_of_strain": 1.09}, "Sc": {"coordination": 4.0, "bond_A": 2.096, "bader_charge_e": 1.88, "born_charge_11_33_e": [3.0, 3.33], "shift_against_N_pm_per_MV_per_cm": 0.57, "shift_against_N_pm_per_percent_of_strain": 1.98}, "Zn": {"coordination": 3.1, "bond_A": 1.972, "bader_charge_e": 1.0, "born_charge_11_33_e": [1.63, 1.85], "shift_against_N_pm_per_MV_per_cm": 0.39, "shift_against_N_pm_per_percent_of_strain": 1.58}, "N": {"coordination": 3.8, "bond_A": 1.957, "bader_charge_e": -2.14, "born_charge_11_33_e": [-2.73, -2.91]}}, "largest_shear_stress_that_the_held_shape_leaves_GPa": 1.1, "vacancies'_and_guest_anions'_sites": [{"what": "anion vacancy", "bonded_sites": ["Al", "Al", "Zn", "Zn"], "nearest_dopant_A": 2.0, "nearest_vacancy_A": 3.3}, {"what": "anion vacancy", "bonded_sites": ["Al", "Al", "Zn", "Zn"], "nearest_dopant_A": 2.0, "nearest_vacancy_A": 5.7}, {"what": "anion vacancy", "bonded_sites": ["Al", "Sc", "Zn", "Zn"], "nearest_dopant_A": 2.0, "nearest_vacancy_A": 3.3}], "effective_polar_frequency_11_33_per_cm": [577, 427], "ions'_part_of_the_permittivity_33": {"linear": 9.04, "between fields of ±1 MV/cm": 9.04}, "with_the_ions_clamped": {"e33_C_per_m2": -0.38, "C33_GPa": 315}, "ions'_part_of_e33_C_per_m2": {"linear": 2.77, "between strains of ±0.5%": 2.76}}}}, "changes": {"from": "AlN with Sc on 33.3% of the cation sites, stress-free", "the wurtzite phase's static permittivity along c": {"r²SCAN+rVV10": 1.77, "r²SCAN": 1.76, "PBEsol": 1.82, "LDA": 1.75, "HSE06": 1.3, "methods_agree_on_the_sign": "yes"}, "the wurtzite phase's e33, in C/m²": {"r²SCAN+rVV10": -0.13, "r²SCAN": -0.08, "PBEsol": -0.22, "LDA": -0.27, "HSE06": -0.2, "methods_agree_on_the_sign": "yes"}, "the wurtzite phase's d33 with its plane clamped, in pm/V": {"r²SCAN+rVV10": 2.92, "r²SCAN": 3.16, "PBEsol": 2.63, "LDA": 2.09, "HSE06": 2.43, "methods_agree_on_the_sign": "yes"}, "the wurtzite phase's thickness coupling kt², in %": {"r²SCAN+rVV10": 0.6, "r²SCAN": 1.3, "PBEsol": -0.7, "LDA": -1.8, "HSE06": 0.0, "methods_agree_on_the_sign": "no"}, "the wurtzite phase's C33, in GPa": {"r²SCAN+rVV10": -50, "r²SCAN": -52, "PBEsol": -41, "LDA": -39, "HSE06": -48, "methods_agree_on_the_sign": "yes"}}, "r²SCAN+rVV10_structure_of_the_wurtzite_phase": {"cell_A": [[10.006, 0.0, 0.0], [0.0, 11.554, 0.0], [0.0, 0.0, 9.925]], "fractional_positions": {"Al": "0.0078 0.0144 0.0014; 0.1698 0.2399 0.0091; 0.9999 0.1564 0.2592; 0.0252 0.0287 0.5216; 0.9980 0.1722 0.7596; 0.1543 0.9245 0.2580; 0.9913 0.4937 0.4462; 0.0010 0.6912 0.7297; 0.1653 0.9262 0.7553; 0.3355 0.1646 0.2679; 0.4976 0.4011 0.2633; 0.5097 0.2487 0.5062; 0.3460 0.4978 0.0166; 0.4942 0.7508 0.0101; 0.5109 0.9198 0.2601; 0.5071 0.7488 0.5043; 0.4919 0.9121 0.7511; 0.8374 0.2328 0.0191; 0.6663 0.1578 0.2589; 0.8309 0.2505 0.5013; 0.8333 0.9291 0.1763; 0.6676 0.4936 0.4296; 0.8364 0.9316 0.7626", "Sc": "0.1721 0.4025 0.2392; 0.0093 0.4986 0.0093; 0.1625 0.7555 0.9927; 0.1529 0.7506 0.4986; 0.3290 0.0009 0.0113; 0.5001 0.2565 0.9958; 0.3369 0.9933 0.4820; 0.3306 0.1651 0.7322; 0.5097 0.4236 0.7343; 0.3348 0.6726 0.2450; 0.3266 0.4972 0.4912; 0.3324 0.6687 0.7516; 0.6555 0.0054 0.9737; 0.8283 0.4025 0.2280; 0.8391 0.7489 0.9737; 0.6709 0.6764 0.2350", "Zn": "0.1601 0.2549 0.5077; 0.2019 0.3950 0.7807; 0.9943 0.6822 0.2307; 0.6399 0.0177 0.5277; 0.6706 0.1677 0.7537; 0.8350 0.3666 0.8049; 0.6594 0.5002 0.0130; 0.8124 0.7006 0.5424; 0.6588 0.7106 0.7782", "N": "0.0002 0.0032 0.1928; 0.1671 0.2227 0.2005; 0.9848 0.1648 0.4459; 0.1509 0.4165 0.4431; 0.9969 0.0092 0.7033; 0.1503 0.2479 0.7088; 0.0010 0.1722 0.9512; 0.1854 0.4064 0.9874; 0.9973 0.5112 0.2250; 0.1612 0.7674 0.2092; 0.9932 0.6316 0.5443; 0.1390 0.9267 0.4470; 0.1619 0.7697 0.7120; 0.0073 0.6524 0.9153; 0.1533 0.9303 0.9439; 0.3342 0.9988 0.2311; 0.4994 0.2433 0.2119; 0.3465 0.1729 0.4604; 0.5127 0.4084 0.4611; 0.3310 0.9865 0.6967; 0.5065 0.2546 0.6976; 0.3263 0.1678 0.9463; 0.4962 0.4282 0.9417; 0.3509 0.4903 0.2128; 0.5002 0.7681 0.1974; 0.3378 0.6781 0.4591; 0.5171 0.9048 0.4478; 0.3299 0.4980 0.6986; 0.4998 0.7572 0.6922; 0.3387 0.6594 0.9739; 0.4849 0.9010 0.9407; 0.6647 0.0012 0.1963; 0.8351 0.2242 0.2044; 0.6694 0.1730 0.4494; 0.8292 0.4112 0.4467; 0.6636 0.9902 0.7277; 0.8427 0.2442 0.6895; 0.6779 0.1776 0.9568; 0.8353 0.4022 0.9879; 0.6514 0.4905 0.2301; 0.8384 0.7709 0.1879; 0.6542 0.6534 0.4530; 0.8376 0.7723 0.7293; 0.6552 0.6707 0.9735; 0.8472 0.9348 0.9620"}}, "run_times": ["one phase's search with PET-MAD, and its r²SCAN+rVV10 relaxations in our DFT code, 2 runs (93 atoms): 586 to 2,502 s each on 8 vCPUs (Intel Xeon).", "r²SCAN+rVV10 relaxations and responses to fields and strains, for 1 phase, in our DFT code (93 atoms): 1,767 s on 16 vCPUs (Intel Xeon).", "the phases relaxed again in r²SCAN, in our DFT code, with steps from PET-MAD (93 atoms): 125 s on 8 vCPUs (Intel Xeon).", "r²SCAN relaxations and responses to fields and strains, for 1 phase, in our DFT code (93 atoms): 828 s on 16 vCPUs (Intel Xeon).", "the phases relaxed again in PBEsol, in our DFT code, with steps from PET-MAD (93 atoms): 41 s on 8 vCPUs (AMD EPYC 9755).", "PBEsol relaxations and responses to fields and strains, for 1 phase, in our DFT code (93 atoms): 791 s on 16 vCPUs (Intel Xeon).", "the phases relaxed again in LDA, in our DFT code, with steps from PET-MAD (93 atoms): 51 s on 8 vCPUs (AMD EPYC).", "LDA relaxations and responses to fields and strains, for 1 phase, in our DFT code (93 atoms): 588 s on 16 vCPUs (AMD EPYC).", "HSE06 relaxations and responses to fields and strains, for 1 phase, in our DFT code (93 atoms): 5,257 s on 16 vCPUs (AMD EPYC)."]}